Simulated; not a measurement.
{"formula": "Cs3Rb3AlF8", "space_group": "R-3m", "property": "relaxed structure and formation energy", "method": {"name": "r²SCAN", "program": "dft", "known_error": "On oxides and halides in our tests, it missed measured formation enthalpies by 0.07 eV per atom and volumes by 1% on average. Its competing phases and elements may have used any of our builds. Put on one zero, their energies agreed within 0.13 meV per atom in nine of ten, but about one magnetic run in fifty ended in another state."}, "notes": ["A learned potential took the relaxation's first steps, and DFT finished it. No distortion of lower symmetry was looked for, except any that an order of spins or orbitals brings, so the crystal may be unstable against one.", "The hull is built from a list of measured and predicted phases of these elements, in the same method. Most of those were relaxed by a learned potential and then loosely by DFT, which in a few left the potential's cell as it was.", "The states at the Fermi level are averaged over about 0.1 eV.", "A label such as F1 counts that element's sites, in the structure's order.", "The formation energy is relative to bcc Cs, bcc Rb, fcc Al and F₂ molecules.", "Our list of phases has no other structure of this formula, so none was compared.", "Without a U, r²SCAN can turn an insulating oxide or halide with moments into a metal.", "r²SCAN can give a metal moments that are too large, or that the real one lacks, and can choose the wrong order."], "caution": "Some of these results are doubtful; see the notes after them.", "values": {"formation_energy_eV_per_atom": -3.01, "energy_above_hull_meV_per_atom": 49, "cohesive_energy_eV_per_atom": 4.0, "band_gap_eV": 0.0, "states_at_fermi_level_per_eV_per_atom": 0.1, "unenhanced_sommerfeld_coefficient_mJ_per_K2_per_mol_of_atoms": 0.24, "density_g_per_cm3": 3.78, "volume_Å3_per_atom": 24.42, "magnetic_order": "ferromagnetic", "kind_of_order_is_decided_in_this_method": false, "net_moment_μB_per_formula_unit": 0.87, "dimensions_of_bonding": 3, "is_polar": false, "nearest_neighbours_Å": {"Al–F": 1.83, "Rb–F": 2.76, "Cs–F": 2.93}, "neighbours": {"Cs": "6 F (2 at 2.93 and 4 at 3.07 Å)", "Rb": "6 F (2 at 2.76 and 4 at 2.96 Å)", "Al": "6 F at 1.83 Å [AlF₆ octahedron]", "F1": "3 Rb at 2.76 Å and 3 Cs at 2.93 Å", "F2": "1 Al at 1.83 Å, 2 Rb at 2.96 Å and 2 Cs at 3.07 Å"}, "shortest_distances_of_other_pairs_Å": {"Cs–Cs": 3.96, "Rb–Rb": 3.96, "Rb–Al": 3.96}, "lowest_mixture_of_other_formulas": [{"formula": "Cs2RbAlF6", "space_group": "Fm-3m", "share_of_atoms": 0.667, "formation_energy_eV_per_atom": -3.439, "structure_is_from": "the Materials Project"}, {"formula": "RbF", "space_group": "Fm-3m", "share_of_atoms": 0.244, "formation_energy_eV_per_atom": -2.87, "structure_is_from": "the Materials Project"}, {"formula": "Cs5Rb", "space_group": "Cmmm", "share_of_atoms": 0.067, "formation_energy_eV_per_atom": -0.018, "structure_is_from": "Alexandria"}, {"formula": "CsF", "space_group": "Fm-3m", "share_of_atoms": 0.022, "formation_energy_eV_per_atom": -2.856, "structure_is_from": "the Materials Project"}], "energy_above_that_mixture_meV_per_atom": 49}, "structure": {"cell": {"a": 7.927, "c": 20.193}, "sites": [["Cs", "9d", 0.5, 0, 0.5], ["Rb", "9e", 0.5, 0, 0], ["Al", "3a", 0, 0, 0], ["F", "6c", 0, 0, 0.2572], ["F", "18h", 0.1093, 0.8907, 0.052]], "relaxed_in": "r²SCAN", "before_relaxation": {"source": "a calculated one from the Alexandria database", "space_group": "R-3m", "cell": {"a": 8.068, "c": 20.481}, "sites": [["Cs", "9d", 0.5, 0, 0.5], ["Rb", "9e", 0.5, 0, 0], ["Al", "3a", 0, 0, 0], ["F", "6c", 0, 0, 0.2567], ["F", "18h", 0.109, 0.891, 0.0521]]}}, "notes_on_the_results": {"notes": ["The magnetic order is undecided, since no order with opposed spins was tried.", "Its Fermi level lies about 1.1 eV above a gap of about 4.7 eV, with 1 electron between them for every 15 atoms."]}, "run_times": {"relaxation_and_ground_state": ["The learned potential PET-MAD, first guess at the structure, which DFT may not use (15 atoms): 18 s on 4 vCPUs (AMD EPYC).", "r²SCAN single point, 4 runs (15 atoms): from 10 s (3×3×3 k-mesh, spin-polarised) to 35 s (4×4×4 k-mesh, spin-polarised, light settings) on 4 vCPUs (Intel Xeon), summing to 81 s.", "r²SCAN single point, 2 runs (15 atoms, 320 k-points): 13 s (spin-polarised) and 15 s on 16 vCPUs (Intel Xeon).", "r²SCAN relaxation (15 atoms, 5×5×5 k-mesh, spin-polarised, 4 steps): 30 s on 16 vCPUs (Intel Xeon).", "r²SCAN single point with band energies, 3 runs (15 atoms, 320 k-points, spin-polarised): from 21 s (bands at 90 k-points) to 32 s (bands at 22 k-points) on 16 vCPUs, summing to 84 s.", "Together these used 44 vCPU-minutes."]}}